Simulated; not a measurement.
{"formula": "KLiWO4·H2O", "space_group": "Pbca", "property": "vacancy", "of": {"defect": "H vacancy", "site": ["H", "8c", 0.2514, 0.6357, 0.4723], "charge": 0}, "method": {"name": "r²SCAN supercell, relaxed in a fixed cell", "program": "dft", "known_error": "In 25 pure metals the vacancy's energy was 0.3 eV from the measured one on average and up to 1.1 eV off, and five vacancies other than O's in compounds with a gap were 0.2 to 1.1 eV too low; no alloy or metallic compound was checked, and of magnetic compounds only two oxides, whose O vacancies were 0.3 and 0.9 eV too high."}, "notes": ["It is in a supercell of 160 atoms that repeats every 13.1 Å.", "In the compound the chemical potential of H is at most its element's, and wherever it is lower, the vacancy costs less by as much.", "Only the neutral defect was calculated, though in a crystal with a gap a charged one may cost less.", "An element's sites are numbered in the order in which the structure lists them.", "The values leave out spin–orbit coupling.", "The remaining notes are on the crystal's structure and ground state.", "In a wide-gap oxide of Ti, V, Nb, Ta, Mo or W, the gap in r²SCAN is typically 0 to 15% below the measured edge of absorption, by our tests."], "structure": {"cell": {"a": 7.691, "b": 12.837, "c": 10.628}, "sites": [["K", "8c", 0.1883, 0.1332, 0.197], ["Li", "8c", 0.0132, 0.1768, 0.9317], ["W", "8c", 0.0631, 0.6235, 0.87], ["O", "8c", 0.0334, 0.0031, 0.6669], ["O", "8c", 0.0666, 0.1945, 0.5191], ["O", "8c", 0.0809, 0.7012, 0.7316], ["O", "8c", 0.1384, 0.6056, 0.4462], ["O", "8c", 0.2251, 0.1007, 0.934], ["H", "8c", 0.1597, 0.5302, 0.4431], ["H", "8c", 0.2514, 0.6357, 0.4723]], "relaxed_in": "r²SCAN", "starting_structure": "a measured one from the Crystallography Open Database"}, "values": {"formation_energy_with_its_atom_put_in_its_element_eV": 3.13, "the_same_with_no_atom_moved_eV": 3.26, "element_as": "H₂ molecules", "change_of_net_moment_muB": 1.0}, "ground_state": {"method": "r²SCAN", "program": "dft", "energy_above_hull_meV_per_atom": 0, "magnetic_order": "none"}, "notes_on_the_results": {"notes": ["Of the sites that DFT relaxed, the cheapest is H2.", "Relaxing moves the nearest atom, O, by 0.09 Å inwards. The distances that shorten by 0.4 Å or more, to under 3.6 Å, are 1 H–W from 3.87 to 3.40 Å and 1 H–O from 3.09 to 2.61 Å.", "The crystal's gap in r²SCAN is 5.74 eV, and the vacancy leaves 1.0 empty states in it, about 1.9 eV above the valence band.", "A learned potential (PET-OMat) gave DFT its first guesses, and found no other low minimum by pushing the atoms around this vacancy. From the undistorted crystal, DFT reached the same energy. Also relaxed: H1, 0.09 eV higher (its largest move is O's 0.21 Å)."]}, "run_times": {"this_property": ["Choice of a supercell: 1 s on 16 vCPUs (Intel Xeon).", "The learned potential PET-OMat, relaxations of a supercell with a vacancy (159 atoms, 2 defect positions): 13 min on 16 vCPUs (AMD EPYC).", "r²SCAN relaxation in a fixed cell, 7 runs (4 k-points): from 39 s (160 atoms, 5 steps) to 3.5 min (159 atoms, spin-polarised, 14 steps) on 16 vCPUs (AMD EPYC), summing to 12 min.", "r²SCAN single point, 12 runs: from 14 s (80 atoms, 16 k-points) to 2.0 min (159 atoms, 2×2×2 k-mesh, spin-polarised) on 16 vCPUs, summing to 12 min.", "Together these used 9.8 vCPU-hours.", "Its runs, timed or not, include those on the perfect crystal, but not any shared ones behind its element's energy."]}}